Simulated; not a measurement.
{"formula": "MnAl12", "space_group": "Im-3", "property": "Bader charges", "method": {"name": "r²SCAN, with Bader's analysis of the density", "program": "our DFT code", "known_error": "In our tests on over 100 crystals, our DFT code's and VASP's mean charges of an element differed by 0.01 e in the median, and by about 0.3 e at most, in perchlorates, where our DFT code's match a calculation with all the electrons."}, "notes": ["A Bader charge is not an oxidation state: in a salt it's usually smaller, and in an alloy it also counts how the atoms share the space.", "Our own script averages the atoms' charges, and gives any maximum of the density on a bond between two like atoms of a non-metal or metalloid to those atoms.", "Electrons between the atoms, as in an electride, count as an atom's unless the density has a maximum there.", "The remaining notes are on the crystal's structure and ground state.", "r²SCAN can give a metal moments that are too large, or that the real one lacks, and can choose the wrong order."], "values": {"mean_charges_e": {"Mn": -1.97, "Al": 0.16}, "mean_basin_volumes_Å3": {"Mn": 20.6, "Al": 15.6}}, "structure": {"cell": {"a": 7.457}, "sites": [["Mn", "2a", 0, 0, 0], ["Al", "24g", 0, 0.1868, 0.3042]], "relaxed_in": "r²SCAN", "starting_structure": "a calculated one from the Materials Project"}, "ground_state": {"method": "r²SCAN", "program": "our DFT code", "energy_above_hull_meV_per_atom": 3, "magnetic_order": "antiferromagnetic"}, "run_times": {"this_property": ["Our DFT code, r²SCAN single point with Bader charges (26 atoms, 250 k-points, spin-polarised): 87 s on 16 vCPUs (Intel Xeon)."]}}